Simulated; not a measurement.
{"formula": "Y6SnS4", "space_group": "Cmcm", "property": "Mössbauer parameters", "of": {"nucleus": "119Sn"}, "method": {"name": "r²SCAN", "program": "dft", "known_error": "In our tests its isomer shifts missed 27 measured ones by 0.12 mm/s on average, and its splittings were typically a quarter off, and too large for tin(II)."}, "notes": ["The parameters are for atoms at rest. Velocities are for the γ ray of 23.87 keV. The splitting has the sign of eQVzz, for the excited level's tabulated quadrupole moment Q of −132 mb (Stone, IAEA, INDC(NDS)-0833, 2021).", "The isomer shift is against CaSnO₃ or SnO₂, from the density at the nucleus by a straight line that is fitted to the measured shifts of 27 sites. How well it ranks similar crystals hasn't been tested.", "Spin–orbit coupling is left out, which can move the gradients at and beside Sn. In our tests it moved some heavy elements' by next to nothing, and Bi's in Bi₂Se₃ by over half."], "structure": {"cell": {"a": 4.033, "b": 12.927, "c": 19.87}, "sites": [["Y", "4a", 0, 0, 0], ["Y", "4c", 0, 0.1604, 0.25], ["Y", "8f", 0, 0.2691, 0.5847], ["Y", "8f", 0, 0.4601, 0.1603], ["Sn", "4c", 0, 0.8371, 0.25], ["S", "8f", 0, 0.0953, 0.1218], ["S", "8f", 0, 0.363, 0.0395]], "relaxed_in": "r²SCAN", "starting_structure": "a calculated one from the Alexandria database"}, "values": {"sites": {"Sn": {"isomer_shift_mm_per_s": 1.79, "quadrupole_splitting_mm_per_s": 1.06, "Vzz_1e21_V_per_m2": -12.1, "asymmetry": 0.61, "Vzz_axis": "along a"}}}, "ground_state": {"method": "r²SCAN", "program": "dft", "energy_above_hull_meV_per_atom": 11, "magnetic_order": "none"}, "notes_on_the_results": {"notes": ["By Löwdin's projections, Sn's valence shell holds 1.35 s and 3.36 p electrons, of which the p orbital along the axis of Vzz holds 1.14 electrons, and the two across it 1.11 each on average. These counts move charge from anions to cations, so they compare only between sites with like neighbours, and to about 0.03 electron. In our tests an imbalance of under 0.2 electron followed the gradient poorly. In a few test crystals an s electron was worth about +3.6 mm/s of shift, and a p electron −0.4."]}, "run_times": {"this_property": ["r²SCAN single point with electric field gradients, 2 runs (22 atoms): 21 s (192 k-points) and 24 s (384 k-points) on 16 vCPUs (AMD EPYC).", "r²SCAN single point (22 atoms, 192 k-points): 29 s on 16 vCPUs (AMD EPYC).", "Together these used 20 vCPU-minutes."]}}